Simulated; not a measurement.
{"formula": "YAsSe", "space_group": "P4/nmm", "property": "relaxed structure and formation energy", "method": {"name": "r²SCAN", "program": "dft", "known_error": "On compounds other than oxides and halides in our tests, it missed measured formation enthalpies by 0.06 eV per atom and volumes by 1.6% on average. Its competing phases and elements may have used any of our builds. Put on one zero, their energies agreed within 0.13 meV per atom in nine of ten, but about one magnetic run in fifty ended in another state."}, "notes": ["A learned potential took the relaxation's first steps, and DFT finished it. No distortion of lower symmetry was looked for, except any that an order of spins or orbitals brings, so the crystal may be unstable against one.", "The hull is built from a list of measured and predicted phases of these elements, in the same method. Most of those were relaxed by a learned potential and then loosely by DFT, which in a few left the potential's cell as it was.", "In our tests the cohesive energies of 22 transition metals missed by 0.4 eV per atom on average, and a compound carries its elements' errors in proportion.", "The states at the Fermi level are averaged over about 0.1 eV.", "The formation energy is relative to hcp Y (ferromagnetic in r²SCAN, unlike the real metal; the moments lower that metal by about 40 meV per Y atom), black As (not its usual form) and trigonal Se."], "values": {"formation_energy_eV_per_atom": -1.638, "energy_above_hull_meV_per_atom": 22, "cohesive_energy_eV_per_atom": 4.81, "band_gap_eV": 0.0, "states_at_fermi_level_per_eV_per_atom": 0.12, "unenhanced_sommerfeld_coefficient_mJ_per_K2_per_mol_of_atoms": 0.28, "density_g_per_cm3": 6.03, "volume_Å3_per_atom": 22.28, "magnetic_order": "none", "dimensions_of_bonding": 3, "is_polar": false, "nearest_neighbours_Å": {"As–As": 2.76, "Y–Se": 2.89}, "neighbours": {"Y": "5 Se (4 at 2.89 and 1 at 3.05 Å) and 4 As at 3.13 Å", "As": "4 As at 2.76 Å and 4 Y at 3.13 Å", "Se": "5 Y (4 at 2.89 and 1 at 3.05 Å)"}, "shortest_distances_of_other_pairs_Å": {"Y–Y": 3.9}, "lowest_mixture_of_other_formulas": [{"formula": "Y2Se3", "space_group": "Fddd", "share_of_atoms": 0.556, "formation_energy_eV_per_atom": -2.198, "structure_is_from": "the Materials Project"}, {"formula": "YAs", "space_group": "Fm-3m", "share_of_atoms": 0.222, "formation_energy_eV_per_atom": -1.816, "structure_is_from": "the Materials Project"}, {"formula": "As", "share_of_atoms": 0.222}], "energy_above_that_mixture_meV_per_atom": -13}, "structure": {"origin_choice": 2, "cell": {"a": 3.901, "c": 8.783}, "sites": [["Y", "2c", 0.25, 0.25, 0.2783], ["As", "2a", 0.75, 0.25, 0], ["Se", "2c", 0.25, 0.25, 0.6252]], "relaxed_in": "r²SCAN", "before_relaxation": {"source": "a calculated one from the Alexandria database", "space_group": "P4/nmm", "origin_choice": 2, "cell": {"a": 3.913, "c": 8.824}, "sites": [["Y", "2c", 0.25, 0.25, 0.2772], ["As", "2a", 0.75, 0.25, 0], ["Se", "2c", 0.25, 0.25, 0.6244]]}}, "notes_on_the_results": {"notes": ["Through its 4 As and 5 Se, Y shares faces with 4 Y, edges with 8 Y, and corners with 4 Y.", "The crystal lies 22 meV per atom above another structure of this formula, one from the Materials Project in space group Pnma. That structure has a formation energy of −1.660 eV per atom and 22.5 Å³ per atom, and is listed with 12 atoms in its primitive cell. On its own mesh of k-points, that structure's gap is 0.6 eV in r²SCAN (a full calculation, which looks between those k-points, may find it up to 1 eV narrower, or closed). The Materials Project or the COD lists a sample in that space group.", "The relaxed crystal is itself among the listed phases, one built by analogy with a form of TmAsSe.", "No moments survive from a start with parallel spins.", "It has no gap, as the valence and conduction bands overlap, by at least 0.32 eV."]}, "run_times": {"relaxation_and_ground_state": ["The learned potential PET-MAD, first guess at the structure, which DFT may not use (6 atoms): 16 s on 4 vCPUs (AMD EPYC).", "r²SCAN single point, 6 runs (6 atoms): from 5 s (100 k-points, spin-polarised, light settings) to 12 s (648 k-points) on 4 vCPUs (AMD EPYC), summing to 49 s.", "r²SCAN relaxation (6 atoms, 128 k-points, 5 steps): 10 s on 4 vCPUs (AMD EPYC).", "r²SCAN single point with band energies, 3 runs (6 atoms, 300 k-points): from 9 s (bands at 42 k-points) to 12 s (bands at 57 k-points) on 4 vCPUs (AMD EPYC), summing to 33 s.", "r²SCAN single point with band energies (6 atoms, 300 k-points, bands at 488 k-points): 8 s on 16 vCPUs (AMD EPYC).", "Together these used 9.3 vCPU-minutes."]}}